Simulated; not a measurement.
{"formula": "SiC", "space_group": "P6_3mc", "property": "point defect", "of": {"defect": "interstitial Li"}, "method": {"name": "r²SCAN supercell at one k-point, searched from several starting structures in PBEsol, corrected for its size, and set against HSE06's band edges, with the energies of the states that are stable or nearly so from a larger supercell of 156 atoms", "program": "VASP 6.6.1, with our DFT code for the band edges and the permittivity, and pydefect 0.10.1 for the correction", "known_error": "This sort of defect wasn't checked systematically, but donors' levels deeper than 0.1 eV were 0.4 eV from measured ones on average, and anion vacancies' 0.6 eV; formation energies were 0.5 eV off for Schottky and Frenkel pairs, nearly all in halides, and a like calculation of neutral oxygen vacancies was 0.8 eV off; those tests had no larger supercell."}, "notes": ["Charges from +1 to −1 were calculated, in a supercell of 64 atoms whose images lie 9.6 Å apart. There, at one mean-value k-point, away from Γ, VASP relaxed five defect structures with PBEsol, and then, with r²SCAN, the best at each charge that the defect held. A relaxation stops, often at its first step in the second functional, once it is predicted to gain under 4 meV more in the first or 8 meV in the second, and that gain is counted. One that runs out of steps may have up to 50 meV left. The size correction (after Kumagai and Oba) uses a static permittivity of 9.6 to 10.7 by axis.", "The remaining notes are on the crystal's structure and ground state.", "The gap in r²SCAN is typically 20 to 30% too narrow, by our tests."], "caution": "Some of these results are doubtful; see the notes after them.", "structure": {"cell": {"a": 3.075, "c": 5.048}, "sites": [["Si", "2b", "1/3", "2/3", 0], ["C", "2b", "1/3", "2/3", 0.3758]], "relaxed_in": "r²SCAN", "starting_structure": "a measured one from the Crystallography Open Database"}, "values": {"host_band_gap_eV": 3.16, "stable_charges": [1, 0], "transition_levels": [{"charges": "+1/0", "above_valence_band_eV": 3.12, "below_conduction_band_eV": 0.05, "kind": "shallow donor"}], "formation_energy_with_fermi_level_at_valence_band_top_eV": {"+1": 0.12, "0": 3.23}, "formation_energy_with_fermi_level_in_mid_gap_eV": 1.7, "growth_for_these_energies": {"favours_the_defect": "most", "chemical_potentials_from_elements_at_0_K_eV": {"Li": -0.17}, "in_equilibrium_with": ["solid Li₄C₃ from OQMD", "solid Li₁₃Si₄ from the Materials Project"]}}, "ground_state": {"method": "r²SCAN", "program": "our DFT code", "energy_above_hull_meV_per_atom": 0, "magnetic_order": "none"}, "notes_on_the_results": {"notes": ["Aligned by the mean electrostatic potential, HSE06's valence-band top lies 0.48 eV below r²SCAN's, and its conduction-band bottom 0.02 eV above r²SCAN's, whose gap is 2.66 eV with the supercell's settings. Unless it is said below, a deep level stays put while those edges move, so its depth changes by that edge's shift.", "With r²SCAN, VASP also relaxed the states that are stable or nearly so in a larger supercell, of 156 atoms whose images lie 12.2 Å apart, and corrected them likewise. That changed their energies by −0.01 eV at +1. The results include those changes, while the structures and any other state's energy are the first cell's. Counting from the valence-band top, the first cell alone gave (+1/0) shallow, about 0.048 eV from the conduction-band bottom by a hydrogen-like model.", "The level (+1/0) is shallow: no deeper state of its electron was found by a search that began in PBEsol, and a hydrogen-like model with a calculated band mass of 0.35 free-electron masses binds it by roughly 0.048 eV.", "At a charge of +1, it has 3 C at 1.95 Å and 6 Si at 2.19 to 2.35 Å.", "From its element at 0 K, whatever else that would form, it costs 0.17 eV less.", "Only the nearest neighbours are listed, so longer bonds may be left out. HSE06 often makes so wide a gap too narrow, by a few tenths of an eV or, in the widest, by over 2 eV, so levels may lie further from one edge or both than is given, and one just inside the true gap may be missed. The edges' error also passes into the formation energies of charged states, and of those with a shallow or localised carrier.", "Another form of this crystal is 4 meV per atom lower, so this one may be unstable to a distortion that this supercell can't hold.", "The remaining notes are on the crystal's structure and ground state.", "Another structure of this formula is level with the crystal within the error of its estimate. The estimate rests on a stored DFT result in VASP's r²SCAN, shifted by a fit to the scale of our DFT code's r²SCAN. Only the shift depends on a structure that a learned potential relaxed."]}, "run_times": {"this_property": ["Our DFT code, r²SCAN single point (4 atoms, 320 k-points): 3 s on 4 vCPUs (AMD EPYC).", "Our DFT code, HSE06 single point with band energies (4 atoms, 320 k-points, bands at 1 k-point): 7 s on 16 vCPUs (AMD EPYC).", "Our DFT code, r²SCAN single point with band energies (4 atoms, 600 k-points, bands at 4 k-points): 3 s on 4 vCPUs (AMD EPYC).", "Our DFT code, r²SCAN DFPT Γ-point phonons, permittivity and Born charges with their ground state (4 atoms, 320 k-points, 320-point k-mesh for the density and further k-points of its own for the field's response): 12 s on 4 vCPUs (AMD EPYC).", "pydefect, finite-size charge corrections, 6 runs: 2 to 3 s each on 4 vCPUs (AMD EPYC), summing to 13 s.", "Its runs, timed or not, include those on the perfect crystal, and any on an element, but not those behind its hull of competing phases."]}}